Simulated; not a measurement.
{"formula": "La2Ti2O7", "space_group": "Cmc2_1", "property": "Raman spectrum", "method": {"name": "harmonic modes at Γ, from force constants, Born charges and Raman tensors by perturbation theory in r²SCAN, with Placzek's formula for a powder's areas at 532 nm and 300 K, off resonance", "program": "The DFT code, with our own scripts for the modes, their symmetries and their areas", "known_error": "In our tests on 40 insulators, half of 110 measured Raman lines were met within 1.4%, and nine in ten within 7%; the line of largest area was the one that is measured strongest in 8 of 10 crystals (whose spectra we took from memory), and no efficiency was set against a measured one."}, "notes": ["Strongest means of largest area. Widths aren't calculated, and a narrow line may stand taller.", "Only a few kinds of bond are examined in naming a mode's motion, so it may also stretch others.", "Wavevectors q are in the reciprocal axes of the conventional cell.", "The remaining notes are on the crystal's structure and ground state.", "A real form can lie above another if it is made at high pressure or temperature. DFT can also misrank two forms, as r²SCAN puts rutile above anatase, and hcp Co above bcc.", "In a wide-gap oxide of Ti, V, Nb, Ta, Mo or W, the gap in r²SCAN is typically 0 to 15% below the measured edge of absorption, by our tests."], "caution": "Some of these results are doubtful; see the notes after them.", "structure": {"cell": {"a": 3.909, "b": 25.591, "c": 5.581}, "sites": [["La", "4a", 0, 0.0525, 0], ["La", "4a", 0, 0.2022, 0.4169], ["Ti", "4a", 0, 0.337, 0.458], ["Ti", "4a", 0, 0.4392, 0.9972], ["O", "4a", 0, 0.0497, 0.527], ["O", "4a", 0, 0.1536, 0.9998], ["O", "4a", 0, 0.2805, 0.6734], ["O", "4a", 0, 0.2975, 0.1935], ["O", "4a", 0, 0.383, 0.8089], ["O", "4a", 0, 0.4077, 0.3166], ["O", "4a", 0, 0.4889, 0.7369]], "relaxed_in": "r²SCAN", "starting_structure": "a measured one from the Crystallography Open Database"}, "values": {"lines_allowed_by_symmetry": 63, "strongest_line_cm-1": 225, "strongest_line_percent_of_area": 11, "strongest_line_efficiency_1e-9_per_cm_per_sr": 360, "total_efficiency_1e-9_per_cm_per_sr": 3400, "lines": [{"frequency_cm-1": 49, "symmetry": "B2", "area_percent_of_strongest": null, "kinetic_energy_and_motion": "La 51%, O 29%, Ti 20%"}, {"frequency_cm-1": 59, "symmetry": "A1", "area_percent_of_strongest": 3, "kinetic_energy_and_motion": "La 85%"}, {"frequency_cm-1": 72, "symmetry": "B2", "area_percent_of_strongest": 8, "kinetic_energy_and_motion": "La 83%"}, {"frequency_cm-1": 74, "symmetry": "B1", "area_percent_of_strongest": 12, "kinetic_energy_and_motion": "La 68%, Ti 20%"}, {"frequency_cm-1": 75, "symmetry": "A2", "area_percent_of_strongest": 63, "kinetic_energy_and_motion": "La 71%, Ti 24%"}, {"frequency_cm-1": 87, "symmetry": "A1", "area_percent_of_strongest": 66, "kinetic_energy_and_motion": "La 60%, O 28%"}, {"frequency_cm-1": 93, "symmetry": "A1", "area_percent_of_strongest": 46, "kinetic_energy_and_motion": "La 90%"}, {"frequency_cm-1": 96, "symmetry": "A2", "area_percent_of_strongest": 23, "kinetic_energy_and_motion": "La 77%, Ti 19%"}, {"frequency_cm-1": 113, "symmetry": "B2", "area_percent_of_strongest": 4, "kinetic_energy_and_motion": "La 76%"}, {"frequency_cm-1": 128, "symmetry": "B2", "area_percent_of_strongest": 12, "kinetic_energy_and_motion": "La 58%, O 30%"}, {"frequency_cm-1": 132, "symmetry": "B1", "area_percent_of_strongest": 43, "kinetic_energy_and_motion": "Ti 61%, La 23%, O 16%"}, {"frequency_cm-1": 139, "symmetry": "A1", "area_percent_of_strongest": 39, "kinetic_energy_and_motion": "La 52%, O 42%"}, {"frequency_cm-1": 141, "symmetry": "A2", "area_percent_of_strongest": 42, "kinetic_energy_and_motion": "Ti 60%, La 36%"}, {"frequency_cm-1": 141, "symmetry": "B1", "area_percent_of_strongest": 4, "kinetic_energy_and_motion": "La 37%, Ti 33%, O 30%"}, {"frequency_cm-1": 146, "symmetry": "A2", "area_percent_of_strongest": 1, "kinetic_energy_and_motion": "Ti 55%, O 38%"}, {"frequency_cm-1": 172, "symmetry": "B2", "area_percent_of_strongest": 2, "kinetic_energy_and_motion": "O 45%, La 35%, Ti 20%"}, {"frequency_cm-1": 174, "symmetry": "A1", "area_percent_of_strongest": 6, "kinetic_energy_and_motion": "O 54%, Ti 37%"}, {"frequency_cm-1": 182, "symmetry": "A1", "area_percent_of_strongest": 7, "kinetic_energy_and_motion": "O 69%, Ti 19%"}, {"frequency_cm-1": 204, "symmetry": "B2", "area_percent_of_strongest": "<1", "kinetic_energy_and_motion": "O 58%, Ti 35%"}, {"frequency_cm-1": 209, "symmetry": "B1", "area_percent_of_strongest": 12, "kinetic_energy_and_motion": "Ti 58%, O 40%; stretches Ti–O"}, {"frequency_cm-1": 210, "symmetry": "A1", "area_percent_of_strongest": 4, "kinetic_energy_and_motion": "O 65%, Ti 23%"}, {"frequency_cm-1": 216, "symmetry": "B2", "area_percent_of_strongest": 7, "kinetic_energy_and_motion": "O 70%, Ti 22%"}, {"frequency_cm-1": 218, "symmetry": "A1", "area_percent_of_strongest": 15, "kinetic_energy_and_motion": "O 70%, Ti 27%"}, {"frequency_cm-1": 225, "symmetry": "A2", "area_percent_of_strongest": 100, "kinetic_energy_and_motion": "O 60%, Ti 39%"}, {"frequency_cm-1": 240, "symmetry": "B1", "area_percent_of_strongest": 4, "kinetic_energy_and_motion": "O 93%"}, {"frequency_cm-1": 246, "symmetry": "B2", "area_percent_of_strongest": 4, "kinetic_energy_and_motion": "O 87%"}, {"frequency_cm-1": 261, "symmetry": "A1", "area_percent_of_strongest": 19, "kinetic_energy_and_motion": "O 81%"}, {"frequency_cm-1": 278, "symmetry": "B2", "area_percent_of_strongest": 4, "kinetic_energy_and_motion": "O 87%"}, {"frequency_cm-1": 281, "symmetry": "A2", "area_percent_of_strongest": "<1", "kinetic_energy_and_motion": "O 94%"}, {"frequency_cm-1": 287, "symmetry": "A1", "area_percent_of_strongest": 23, "kinetic_energy_and_motion": "O 92%"}, {"frequency_cm-1": 294, "symmetry": "B1", "area_percent_of_strongest": 4, "kinetic_energy_and_motion": "O 89%"}, {"frequency_cm-1": 303, "symmetry": "B2", "area_percent_of_strongest": 5, "kinetic_energy_and_motion": "O 82%, Ti 18%"}, {"frequency_cm-1": 325, "symmetry": "A1", "area_percent_of_strongest": 52, "kinetic_energy_and_motion": "O 75%, Ti 22%"}, {"frequency_cm-1": 325, "symmetry": "A2", "area_percent_of_strongest": "<1", "kinetic_energy_and_motion": "O 99%"}, {"frequency_cm-1": 343, "symmetry": "B2", "area_percent_of_strongest": 3, "kinetic_energy_and_motion": "O 73%, Ti 23%"}, {"frequency_cm-1": 343, "symmetry": "A2", "area_percent_of_strongest": 7, "kinetic_energy_and_motion": "O 98%"}, {"frequency_cm-1": 344, "symmetry": "A1", "area_percent_of_strongest": 8, "kinetic_energy_and_motion": "O 75%, Ti 23%"}, {"frequency_cm-1": 361, "symmetry": "A1", "area_percent_of_strongest": 32, "kinetic_energy_and_motion": "O 69%, Ti 30%"}, {"frequency_cm-1": 369, "symmetry": "B1", "area_percent_of_strongest": 21, "kinetic_energy_and_motion": "O 98%"}, {"frequency_cm-1": 388, "symmetry": "B2", "area_percent_of_strongest": 5, "kinetic_energy_and_motion": "O 52%, Ti 46%"}, {"frequency_cm-1": 395, "symmetry": "A2", "area_percent_of_strongest": 1, "kinetic_energy_and_motion": "O 99%"}, {"frequency_cm-1": 407, "symmetry": "B1", "area_percent_of_strongest": 16, "kinetic_energy_and_motion": "O 100%"}, {"frequency_cm-1": 410, "symmetry": "A1", "area_percent_of_strongest": 13, "kinetic_energy_and_motion": "O 69%, Ti 29%"}, {"frequency_cm-1": 418, "symmetry": "B2", "area_percent_of_strongest": 1, "kinetic_energy_and_motion": "O 80%, Ti 18%"}, {"frequency_cm-1": 432, "symmetry": "B2", "area_percent_of_strongest": "<1", "kinetic_energy_and_motion": "O 53%, Ti 43%"}, {"frequency_cm-1": 443, "symmetry": "A1", "area_percent_of_strongest": 1, "kinetic_energy_and_motion": "O 85%"}, {"frequency_cm-1": 464, "symmetry": "B2", "area_percent_of_strongest": 3, "kinetic_energy_and_motion": "O 97%"}, {"frequency_cm-1": 480, "symmetry": "A2", "area_percent_of_strongest": 3, "kinetic_energy_and_motion": "O 100%; stretches Ti–O"}, {"frequency_cm-1": 487, "symmetry": "A1", "area_percent_of_strongest": 6, "kinetic_energy_and_motion": "O 84%, Ti 16%"}, {"frequency_cm-1": 492, "symmetry": "B1", "area_percent_of_strongest": 8, "kinetic_energy_and_motion": "O 100%; stretches Ti–O"}, {"frequency_cm-1": 502, "symmetry": "B2", "area_percent_of_strongest": "<1", "kinetic_energy_and_motion": "O 81%, Ti 18%"}, {"frequency_cm-1": 517, "symmetry": "A2", "area_percent_of_strongest": 16, "kinetic_energy_and_motion": "O 100%; stretches Ti–O"}, {"frequency_cm-1": 534, "symmetry": "B2", "area_percent_of_strongest": 2, "kinetic_energy_and_motion": "O 92%; stretches Ti–O"}, {"frequency_cm-1": 537, "symmetry": "A1", "area_percent_of_strongest": 14, "kinetic_energy_and_motion": "O 71%, Ti 28%; stretches Ti–O"}, {"frequency_cm-1": 539, "symmetry": "B1", "area_percent_of_strongest": 12, "kinetic_energy_and_motion": "O 100%; stretches Ti–O"}, {"frequency_cm-1": 571, "symmetry": "A1", "area_percent_of_strongest": 27, "kinetic_energy_and_motion": "O 89%; stretches Ti–O"}, {"frequency_cm-1": 609, "symmetry": "A1", "area_percent_of_strongest": 20, "kinetic_energy_and_motion": "O 86%; stretches Ti–O"}, {"frequency_cm-1": 625, "symmetry": "B2", "area_percent_of_strongest": 2, "kinetic_energy_and_motion": "O 79%, Ti 20%; stretches Ti–O"}, {"frequency_cm-1": 644, "symmetry": "B2", "area_percent_of_strongest": 4, "kinetic_energy_and_motion": "O 86%; stretches Ti–O"}, {"frequency_cm-1": 735, "symmetry": "B2", "area_percent_of_strongest": 2, "kinetic_energy_and_motion": "O 87%; stretches Ti–O"}, {"frequency_cm-1": 774, "symmetry": "A1", "area_percent_of_strongest": 18, "kinetic_energy_and_motion": "O 82%, Ti 18%; stretches Ti–O"}, {"frequency_cm-1": 794, "symmetry": "B2", "area_percent_of_strongest": 6, "kinetic_energy_and_motion": "O 86%; stretches Ti–O"}, {"frequency_cm-1": 815, "symmetry": "A1", "area_percent_of_strongest": 50, "kinetic_energy_and_motion": "O 80%, Ti 19%; stretches Ti–O"}], "optical_modes_by_where_symmetry_allows_them": {"Raman": "11A2", "Raman and infrared": "21A1 + 10B1 + 21B2"}, "mean_electronic_permittivity": 5.16}, "ground_state": {"method": "r²SCAN", "program": "dft", "energy_above_hull_meV_per_atom": 7, "magnetic_order": "none"}, "notes_on_the_results": {"notes": ["Its lines under 50 cm⁻¹ aren't counted among the strongest, in the shares or in the efficiencies. They lie close to the laser's own line, and their areas go nearly as the inverse square of an unsure frequency. As calculated, and in percent of the strongest line above 50 cm⁻¹, the area is 6 at 49 cm⁻¹.", "The line at 87 cm⁻¹ is 66% as strong as the strongest, so the calculation's error could make them change places.", "In the vibration at 225 cm⁻¹, with the largest move of an atom taken as 0.1 Å, the first-order changes of length include −0.07 to +0.07 Å for Ti–O (1.78 to 1.98 Å long, and changing most at 1.98) and −0.02 to +0.02 Å for La–O (2.42 to 2.74 Å long, and changing most at 2.43).", "For the three strongest lines above 50 cm⁻¹, the sites with at least 15% of the kinetic energy are: O5 (44%) and Ti2 (39%) in the A2 line at 225 cm⁻¹; La1 (32%) and La2 (29%) in the A1 line at 87 cm⁻¹; La1 (44%), La2 (27%) and Ti1 (22%) in the A2 line at 75 cm⁻¹. An element's sites are numbered in the structure's order.", "Polar modes are given at their transverse frequencies, with only the Raman area that is scattered within about 15 cm⁻¹ of those. Their longitudinal and oblique waves scatter at other frequencies, up to 831 cm⁻¹, and are left out of the lines, the total and the shares.", "Its harmonic spectrum, by frozen waves, has a mode of 91i cm⁻¹ at q = (1/2, 1/2, 0), so the crystal may distort at 0 K, and all of this is for the undistorted structure.", "The remaining notes are on the crystal's structure and ground state.", "The crystal lies 7 meV per atom above another structure of this formula, a measured one (COD 1001022) in space group P2_1."]}, "run_times": {"this_property": ["r²SCAN DFPT Γ-point phonons, permittivity and Born charges with their ground state (22 atoms, 40 k-points, further k-points of its own for the field's response): 79 s on 16 vCPUs (AMD EPYC).", "r²SCAN DFPT Γ-point phonons with their ground state (22 atoms, 160 k-points): 2.5 min on 16 vCPUs (AMD EPYC).", "r²SCAN DFPT Raman tensors and χ⁽²⁾ with their ground state (22 atoms, 15 k-points, 144-point k-mesh for the density and further k-points of its own for the field's response): 2.5 min on 16 vCPUs (AMD EPYC).", "Together these used 1.7 vCPU-hours."]}}